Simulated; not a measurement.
{"formula": "ZnNi9O10", "space_group": "P-1", "property": "band gap", "method": {"name": "HSE06, without phonons or spin–orbit coupling", "program": "dft", "known_error": "In our tests on 44 magnetic insulators of 3d metals, HSE06 missed the measured gap, mostly an edge of absorption, by 0.7 eV on average, and was usually too wide."}, "notes": ["Whether the gap is direct is left open, since the calculated cell is nearly 10 copies of a smaller one, whose bands it folds together.", "Excitations within a partly filled d shell can absorb light far below this gap.", "The remaining notes are on the crystal's structure and ground state.", "r²SCAN+U can choose the wrong magnetic order, or give one to a crystal that really has none."], "values": {"band_gap_eV": 4.11, "gap_type": null, "least_direct_gap_eV": null, "sizes_of_the_largest_moments_within_atomic_spheres_μB": {"Ni": 1.69}}, "structure": {"cell": {"a": 5.137, "b": 5.924, "c": 6.625, "alpha": 102.82, "beta": 97.42, "gamma": 106.81}, "sites": [["Zn", "1a", 0, 0, 0], ["Ni", "1c", 0, 0.5, 0], ["Ni", "2i", 0.2002, 0.4004, 0.4005], ["Ni", "2i", 0.2008, 0.8998, 0.3998], ["Ni", "2i", 0.3988, 0.3, 0.7992], ["Ni", "2i", 0.3998, 0.7996, 0.7998], ["O", "2i", 0.0995, 0.4504, 0.7002], ["O", "2i", 0.1006, 0.9493, 0.6976], ["O", "2i", 0.3017, 0.3524, 0.101], ["O", "2i", 0.3025, 0.849, 0.1009], ["O", "2i", 0.5002, 0.7497, 0.5009]], "relaxed_in": "r²SCAN+U (U = 2.4 eV on Ni)", "starting_structure": "a calculated one from the Materials Project"}, "ground_state": {"method": "r²SCAN+U", "program": "dft", "energy_above_hull_meV_per_atom": 13, "band_gap_eV": 3.04, "magnetic_order": "ferrimagnetic"}, "run_times": {"this_property": ["HSE06 single point with band energies (20 atoms, 36 k-points, bands at 12 k-points, spin-polarised): 75 s on 16 vCPUs (AMD EPYC)."]}}